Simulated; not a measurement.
{"formula": "La2MoO5", "space_group": "P4/m", "property": "surface energy and band edges", "of": {"face": "(1 0 0)", "terminations": ["half a plane of O, with LaO2 at 0.51 Å beneath it as cut", "half a plane of O, with La at 0.76 Å beneath it as cut"]}, "method": {"name": "r²SCAN+U (U = 2.7 eV on Mo) on a slab", "program": "dft", "known_error": "We haven't tested such a face's values against measurement."}, "notes": ["Those differ slightly, which adds to the error of any difference between the runs, and can by itself fail a check.", "The slab was started in the crystal's magnetic order, and no other was tried at the face.", "The surface stress is rough: in our test on one face of a metal, it went from 0.8 to 1.9 N/m with the mesh and the thickness.", "The moments are sizes, for each element's outermost atoms, however deep those lie. Each is within a sphere whose radius is about 0.4 of its atom's shortest bond, so a change in that bond at the face changes the value by that alone.", "The cut leaves half of one plane on each side, and a face that ends in a whole plane can have very different values.", "The cut breaks 16.7 La–O (2.37 to 2.66 Å) and 1.3 Mo–O (1.99 Å) bonds per nm², for the two new faces together.", "The slab's two sides differ, so its energy and stress are their means, and any pair of numbers is in the order of the terminations.", "The slab is bare and stoichiometric. A learned potential (PET-OMat) chose its cut and starting positions, from which r²SCAN+U relaxed it, with its middle held. A reconstruction may have been missed.", "The remaining notes are on the crystal's structure and ground state.", "The gap in r²SCAN+U may be too narrow, but a U on Mo or W can also open a gap in a crystal that is really a metal.", "r²SCAN+U can choose the wrong magnetic order, or give one to a crystal that really has none."], "caution": "Some of these results are doubtful; see the notes after them.", "values": {"mean_surface_energy_J_per_m2": 1.15, "ionisation_energy_eV": null, "electron_affinity_eV": null, "highest_filled_level_of_the_slab_below_the_vacuum_eV": [3.66, 3.26], "mean_tensile_surface_stress_averaged_over_directions_N_per_m": 0.0, "outer_atoms_move_out_from_slab_middle_A": [{"O": -0.06}, {"O": -0.07}], "moment_within_spheres_of_topmost_atoms_μB": [{"Mo": {"least": 0.48, "greatest": 0.9}}, {"Mo": {"least": 0.49, "greatest": 0.83}}], "their_moment_within_spheres_in_the_crystal_μB": [{"Mo": {"least": 0, "greatest": 0.5}}, {"Mo": {"least": 0.5, "greatest": 0.83}}]}, "structure": {"cell": {"a": 12.619, "c": 6.167}, "sites": [["La", "4j", 0.0925, 0.268, 0], ["La", "4j", 0.2255, 0.6159, 0], ["La", "4k", 0.1091, 0.7947, 0.5], ["La", "4k", 0.297, 0.3913, 0.5], ["Mo", "2g", 0, 0, 0.1844], ["Mo", "2h", 0.5, 0.5, 0.1939], ["Mo", "4i", 0, 0.5, 0.2646], ["O", "4j", 0.1003, 0.4634, 0], ["O", "4k", 0.1043, 0.4627, 0.5], ["O", "8l", 0.0432, 0.145, 0.2725], ["O", "8l", 0.0514, 0.6385, 0.2388], ["O", "8l", 0.2429, 0.2568, 0.2475], ["O", "8l", 0.3504, 0.5436, 0.2626]], "relaxed_in": "r²SCAN+U (U = 2.7 eV on Mo)", "starting_structure": "a calculated one from the Open Quantum Materials Database", "slab": {"atoms": 128, "thickness_A": 12.6, "surface_cell": {"a": 12.34, "b": 12.62, "gamma": 90.0}}}, "ground_state": {"method": "r²SCAN+U", "program": "dft", "energy_above_hull_meV_per_atom": 49, "magnetic_order": "antiferromagnetic"}, "notes_on_the_results": {"notes": ["A thicker slab gave no result, so no band edges are given, and its other values are from one thin slab alone. A run needed more time or memory than it was given.", "In the slab, the orbitals that have a U started from the crystal's own filling. The free atoms were slightly shaken. Some or all of the outer Mo ions ended in another filling than the crystal's. The outer ions' other fillings weren't searched, and one may lie lower.", "Another cut of this face, which the learned potential puts about as low or lower, wasn't calculated to the end or failed a check.", "The remaining notes are on the crystal's structure and ground state.", "A U works against bonds between atoms of Mo or W, and favours moments in their place: in our tests with r²SCAN, it removed the pairs of MoO₂'s measured structure, and took the real La₂Mo₂O₇ from 9 to 67 meV per atom above the hull. This crystal has such bonds, so its energy above the hull is probably too high. Here such atoms have moments and lie near enough to bond, so those moments, the structure and any gap may be false."]}, "run_times": {"this_property": ["The learned potential PET-OMat, first guess at the structure, which DFT may not use (128 atoms): 12 s on 4 vCPUs (AMD EPYC).", "The learned potential PET-OMat, screening and relaxations of candidate slabs, 4 runs: from 8 s (at most 96 atoms) to 4.4 min (at most 200 atoms, 2 faces) on 16 vCPUs, summing to 8.4 min.", "r²SCAN+U single point, out of memory, 3 runs (256 atoms, spin-polarised, cell with vacuum): from 17 s (25 k-points) to 2.1 min (4 k-points) on 32 vCPUs (Intel Xeon), summing to 3.7 min.", "r²SCAN+U single point, 2 runs (256 atoms, 4 k-points, spin-polarised, cell with vacuum): 27 to 58 min each on 32 vCPUs (Intel Xeon).", "r²SCAN+U single point, 4 runs (128 atoms, spin-polarised): from 55 s (2×2×2 k-mesh) to 6.5 min (3×3×3 k-mesh) on 16 vCPUs, summing to 13 min.", "r²SCAN+U relaxation in a fixed cell, 2 runs (128 atoms, spin-polarised, 10 steps): 5.5 min (2×2×2 k-mesh) and 19 min (4 k-points, cell with vacuum) on 16 vCPUs (AMD EPYC).", "r²SCAN+U relaxation in a fixed cell, out of memory (256 atoms, 4 k-points, spin-polarised, cell with vacuum): 4.5 min on 32 vCPUs (Intel Xeon).", "r²SCAN+U single point with band energies, 2 runs (128 atoms, bands at 1 k-point, spin-polarised): 50 s (4 k-points) and 1.8 min (2 k-points) on 16 vCPUs.", "HSE06 single point (128 atoms, 2 k-points, spin-polarised): 4.9 min on 32 vCPUs (AMD EPYC).", "PBEsol+U single point, 2 runs (128 atoms, 2 k-points, spin-polarised): 50 to 82 s each on 16 vCPUs (AMD EPYC).", "PBEsol+U search for the lowest filling of the orbitals (128 atoms, 2 k-points, spin-polarised, light settings): 5.7 min on 16 vCPUs (AMD EPYC).", "HSE06 single point (128 atoms, 2 k-points, spin-polarised): 2.4 h on 32 vCPUs (AMD EPYC).", "Together these used 145 vCPU-hours.", "These runs were for 4 cuts of its faces together."]}}